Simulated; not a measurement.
{"material": "amorphous Hf₀.₉Sm₀.₁O₁.₉₅ on 4H-SiC", "family": "amorphous insulators on GaN and silicon carbide", "design": {"channel": "4H-SiC", "host": "Hf", "guest": "Sm", "share": 0.1, "nitrogen": 0}, "what": "one periodic stack of amorphous Hf₀.₉Sm₀.₁O₁.₉₅ and 4H-SiC(0001), with two interfaces", "formula": "Hf32Sm4C120H24O82Si120", "method": "Quenched from the melt with the learned potential PET-MAD, and partly relaxed in r²SCAN (our DFT code) with the channel's inner planes held. The barriers use this stack's line-up, HSE06 edges for the channel, and dielectric-dependent PBE0 edges for the vibrating glass. The channel is two mirrored halves, whose backs are capped with hydrogen and face each other across a gap.", "check_against_measurements": {"summary": "Barriers for holes were compared with 18 photoemission values from three groups, mostly of simple oxides on GaN. A change of insulator within one group's values was 0.63 eV off, against 1.03 eV for predicting no change, but among the metal oxides alone it was hardly better than predicting no change. Barriers for electrons failed the same check (1.6 eV off, no better than no change), and oxynitrides, the interface's own dipole and the other properties are unchecked.", "properties": {"barrier for holes": {"bar": "missed, with an error in a change of 0.63 eV, where 0.5 was allowed and predicting no change gives 1.03", "least_change_taken_as_resolved": "0.65 eV"}}, "failed": {"barrier for electrons": "an error in a change of 1.63 eV, against a bar of 0.50 and 1.60 for predicting no change"}}, "known_limit": "Against 12 measured cases on GaN and SiC, ten of this method's conduction edges were within about 0.8 eV, as often high as low. MgO's was about 3 eV too low, and that of an oxide of Al and Ti 1.5 eV too high. So a change in the barrier for electrons between insulators was no better than predicting none. Where our DFT code holds a lanthanide's 4f shell in the core, it uses pslibrary's PAW files with an added f projector. That projector was set by agreement with VASP, so a repeat in VASP isn't wholly independent.", "caveats": ["The learned potential treated Sm as Y. DFT has Sm with its 4f shell in the core, so the edges leave out any 4f levels.", "By our own rule, a cell is partly crystallised if its cations' strongest Bragg peak is over half a perfect crystal's. Glassy ones have 0.15 to 0.4 of it, and some lie between.", "The hybrid's gaps of these glasses can miss those of real films by about 2 eV either way. Silica's is 9.9 eV against a measured 8.9 (Afanas'ev and Stesmans, 2000), and MgO's barriers on GaN are 2.3 eV for holes and 0.1 for electrons, against a measured 1.2 and 2.8 (Supardan and colleagues, 2019)."], "against_photoemission": "This very pair wasn't compared. In the check's HfO₂ on 4H-SiC, the insulator's conduction edge over the channel's valence edge is 0.23 eV above one group's measured value, and the barrier for holes is 0.57 eV above one group's measured value. This design may miss by another amount.", "quench_ps": 13.8, "partly_crystallised": false, "strongest_bragg_peak_of_the_cations": 0.291, "barriers_ev": {"electrons": 0.525, "holes": 2.576}, "r2scan_gap_at_one_k_point_ev": 2.356, "largest_force_left_ev_angstrom": 0.082, "structure_from_learned_potential": {"lattice_angstrom": [[9.228, 5.328, 0.0], [-9.228, 5.328, 0.0], [0.0, 0.0, 46.164]], "sites_fractional": [["Si", 1.0, 0.5046, 0.5935], ["Si", 0.1674, 0.839, 0.5931], ["Si", 0.0025, 0.0062, 0.5932], ["Si", 0.1635, 0.3348, 0.5944], ["Si", 0.3376, 0.6723, 0.5944], ["Si", 0.3357, 0.1731, 0.5942], ["Si", 0.5004, 0.5052, 0.5942], ["Si", 0.6705, 0.8383, 0.5926], ["Si", 0.5009, 0.0054, 0.5941], ["Si", 0.6672, 0.3374, 0.5937], ["Si", 0.8332, 0.6701, 0.5934], ["Si", 0.8316, 0.1704, 0.5926], ["C", 0.17, 0.6721, 0.5807], ["C", 0.334, 0.0047, 0.5802], ["C", 0.1689, 0.1709, 0.5799], ["C", 0.3323, 0.5031, 0.5811], ["C", 0.5023, 0.8384, 0.5802], ["C", 0.5006, 0.3385, 0.5805], ["C", 0.6671, 0.6695, 0.5797], ["C", 0.8357, 0.0042, 0.5796], ["C", 0.6653, 0.1699, 0.5798], ["C", 0.8332, 0.5033, 0.5798], ["C", 0.0008, 0.8377, 0.5801], ["C", 0.9995, 0.3377, 0.5798], ["Si", 0.1675, 0.6676, 0.5394], ["Si", 0.3334, 0.0008, 0.5392], ["Si", 0.1672, 0.1674, 0.5392], ["Si", 0.3329, 0.5004, 0.5397], ["Si", 0.5002, 0.8341, 0.5392], ["Si", 0.4999, 0.3343, 0.5394], ["Si", 0.6666, 0.6667, 0.5391], ["Si", 0.8339, 0.0006, 0.5389], ["Si", 0.6662, 0.1671, 0.5391], ["Si", 0.833, 0.5002, 0.5392], ["Si", 0.0001, 0.8341, 0.5391], ["Si", 1.0, 0.3342, 0.5392], ["C", 0.1667, 0.5, 0.5256], ["C", 0.3333, 0.8333, 0.5256], ["C", 0.1667, 1.0, 0.5256], ["C", 0.3333, 0.3333, 0.5256], ["C", 0.5, 0.6667, 0.5256], ["C", 0.5, 0.1667, 0.5256], ["C", 0.6667, 0.5, 0.5256], ["C", 0.8333, 0.8333, 0.5256], ["C", 0.6667, 1.0, 0.5256], ["C", 0.8333, 0.3333, 0.5256], ["C", 0.0, 0.6667, 0.5256], ["C", 0.0, 0.1667, 0.5256], ["Si", 0.1667, 0.5, 0.4845], ["Si", 0.3333, 0.8333, 0.4845], ["Si", 0.1667, 1.0, 0.4845], ["Si", 0.3333, 0.3333, 0.4845], ["Si", 0.5, 0.6667, 0.4845], ["Si", 0.5, 0.1667, 0.4845], ["Si", 0.6667, 0.5, 0.4845], ["Si", 0.8333, 0.8333, 0.4845], ["Si", 0.6667, 1.0, 0.4845], ["Si", 0.8333, 0.3333, 0.4845], ["Si", 0.0, 0.6667, 0.4845], ["Si", 0.0, 0.1667, 0.4845], ["C", 0.1667, 0.6667, 0.4709], ["C", 0.3333, 0.0, 0.4709], ["C", 0.1667, 0.1667, 0.4709], ["C", 0.3333, 0.5, 0.4709], ["C", 0.5, 0.8333, 0.4709], ["C", 0.5, 0.3333, 0.4709], ["C", 0.6667, 0.6667, 0.4709], ["C", 0.8333, 0.0, 0.4709], ["C", 0.6667, 0.1667, 0.4709], ["C", 0.8333, 0.5, 0.4709], ["C", 0.0, 0.8333, 0.4709], ["C", 0.0, 0.3333, 0.4709], ["Si", 0.1667, 0.6667, 0.43], ["Si", 0.3333, 0.0, 0.43], ["Si", 0.1667, 0.1667, 0.43], ["Si", 0.3333, 0.5, 0.43], ["Si", 0.5, 0.8333, 0.43], ["Si", 0.5, 0.3333, 0.43], ["Si", 0.6667, 0.6667, 0.43], ["Si", 0.8333, 0.0, 0.43], ["Si", 0.6667, 0.1667, 0.43], ["Si", 0.8333, 0.5, 0.43], ["Si", 0.0, 0.8333, 0.43], ["Si", 0.0, 0.3333, 0.43], ["C", 1.0, 0.5, 0.4165], ["C", 0.1667, 0.8333, 0.4165], ["C", 0.0, 0.0, 0.4165], ["C", 0.1667, 0.3333, 0.4165], ["C", 0.3333, 0.6667, 0.4165], ["C", 0.3333, 0.1667, 0.4165], ["C", 0.5, 0.5, 0.4165], ["C", 0.6667, 0.8333, 0.4165], ["C", 0.5, 1.0, 0.4165], ["C", 0.6667, 0.3333, 0.4165], ["C", 0.8333, 0.6667, 0.4165], ["C", 0.8333, 0.1667, 0.4165], ["Si", 1.0, 0.5, 0.3755], ["Si", 0.1667, 0.8333, 0.3755], ["Si", 0.0, 0.0, 0.3755], ["Si", 0.1667, 0.3333, 0.3755], ["Si", 0.3333, 0.6667, 0.3755], ["Si", 0.3333, 0.1667, 0.3755], ["Si", 0.5, 0.5, 0.3755], ["Si", 0.6667, 0.8333, 0.3755], ["Si", 0.5, 1.0, 0.3755], ["Si", 0.6667, 0.3333, 0.3755], ["Si", 0.8333, 0.6667, 0.3755], ["Si", 0.8333, 0.1667, 0.3755], ["C", 0.1667, 0.6667, 0.3618], ["C", 0.3333, 0.0, 0.3618], ["C", 0.1667, 0.1667, 0.3618], ["C", 0.3333, 0.5, 0.3618], ["C", 0.5, 0.8333, 0.3618], ["C", 0.5, 0.3333, 0.3618], ["C", 0.6667, 0.6667, 0.3618], ["C", 0.8333, 0.0, 0.3618], ["C", 0.6667, 0.1667, 0.3618], ["C", 0.8333, 0.5, 0.3618], ["C", 0.0, 0.8333, 0.3618], ["C", 0.0, 0.3333, 0.3618], ["H", 0.1667, 0.6667, 0.3386], ["H", 0.3333, 0.0, 0.3386], ["H", 0.1667, 0.1667, 0.3386], ["H", 0.3333, 0.5, 0.3386], ["H", 0.5, 0.8333, 0.3386], ["H", 0.5, 0.3333, 0.3386], ["H", 0.6667, 0.6667, 0.3386], ["H", 0.8333, 0.0, 0.3386], ["H", 0.6667, 0.1667, 0.3386], ["H", 0.8333, 0.5, 0.3386], ["H", 0.0, 0.8333, 0.3386], ["H", 0.0, 0.3333, 0.3386], ["Si", 0.0056, 0.5005, 0.9992], ["Si", 0.1708, 0.8346, 0.9999], ["Si", 0.001, 0.9986, 1.0], ["Si", 0.1677, 0.3306, 0.0001], ["Si", 0.335, 0.6658, 0.9996], ["Si", 0.3336, 0.1666, 0.9984], ["Si", 0.503, 0.5, 0.9996], ["Si", 0.6655, 0.8334, 0.9989], ["Si", 0.5008, 0.0016, 0.0001], ["Si", 0.6651, 0.3318, 0.9986], ["Si", 0.8377, 0.6674, 0.9996], ["Si", 0.8333, 0.1628, 0.9988], ["C", 0.1689, 0.6668, 0.0137], ["C", 0.3349, 0.0012, 0.0134], ["C", 0.1675, 0.1656, 0.0134], ["C", 0.3345, 0.4982, 0.0131], ["C", 0.4999, 0.8335, 0.0133], ["C", 0.5005, 0.3325, 0.0133], ["C", 0.6701, 0.6682, 0.0127], ["C", 0.8334, 0.9982, 0.0134], ["C", 0.6692, 0.1676, 0.0128], ["C", 0.8354, 0.4987, 0.0123], ["C", 0.0022, 0.8329, 0.0132], ["C", 0.0003, 0.3314, 0.0126], ["Si", 0.1671, 0.6668, 0.0544], ["Si", 0.3336, 0.0003, 0.0543], ["Si", 0.1671, 0.1667, 0.0543], ["Si", 0.3335, 0.4994, 0.0543], ["Si", 0.4998, 0.8334, 0.0543], ["Si", 0.4999, 0.333, 0.0541], ["Si", 0.6675, 0.6672, 0.0541], ["Si", 0.8331, 0.9996, 0.0542], ["Si", 0.6673, 0.1671, 0.0541], ["Si", 0.8335, 0.4996, 0.0539], ["Si", 0.0001, 0.8331, 0.0544], ["Si", 0.9998, 0.3329, 0.0541], ["C", 0.1667, 0.5, 0.0681], ["C", 0.3333, 0.8333, 0.0681], ["C", 0.1667, 1.0, 0.0681], ["C", 0.3333, 0.3333, 0.0681], ["C", 0.5, 0.6667, 0.0681], ["C", 0.5, 0.1667, 0.0681], ["C", 0.6667, 0.5, 0.0681], ["C", 0.8333, 0.8333, 0.0681], ["C", 0.6667, 1.0, 0.0681], ["C", 0.8333, 0.3333, 0.0681], ["C", 0.0, 0.6667, 0.0681], ["C", 0.0, 0.1667, 0.0681], ["Si", 0.1667, 0.5, 0.1091], ["Si", 0.3333, 0.8333, 0.1091], ["Si", 0.1667, 1.0, 0.1091], ["Si", 0.3333, 0.3333, 0.1091], ["Si", 0.5, 0.6667, 0.1091], ["Si", 0.5, 0.1667, 0.1091], ["Si", 0.6667, 0.5, 0.1091], ["Si", 0.8333, 0.8333, 0.1091], ["Si", 0.6667, 1.0, 0.1091], ["Si", 0.8333, 0.3333, 0.1091], ["Si", 0.0, 0.6667, 0.1091], ["Si", 0.0, 0.1667, 0.1091], ["C", 0.1667, 0.6667, 0.1227], ["C", 0.3333, 0.0, 0.1227], ["C", 0.1667, 0.1667, 0.1227], ["C", 0.3333, 0.5, 0.1227], ["C", 0.5, 0.8333, 0.1227], ["C", 0.5, 0.3333, 0.1227], ["C", 0.6667, 0.6667, 0.1227], ["C", 0.8333, 0.0, 0.1227], ["C", 0.6667, 0.1667, 0.1227], ["C", 0.8333, 0.5, 0.1227], ["C", 0.0, 0.8333, 0.1227], ["C", 0.0, 0.3333, 0.1227], ["Si", 0.1667, 0.6667, 0.1636], ["Si", 0.3333, 0.0, 0.1636], ["Si", 0.1667, 0.1667, 0.1636], ["Si", 0.3333, 0.5, 0.1636], ["Si", 0.5, 0.8333, 0.1636], ["Si", 0.5, 0.3333, 0.1636], ["Si", 0.6667, 0.6667, 0.1636], ["Si", 0.8333, 0.0, 0.1636], ["Si", 0.6667, 0.1667, 0.1636], ["Si", 0.8333, 0.5, 0.1636], ["Si", 0.0, 0.8333, 0.1636], ["Si", 0.0, 0.3333, 0.1636], ["C", 1.0, 0.5, 0.1771], ["C", 0.1667, 0.8333, 0.1771], ["C", 0.0, 0.0, 0.1771], ["C", 0.1667, 0.3333, 0.1771], ["C", 0.3333, 0.6667, 0.1771], ["C", 0.3333, 0.1667, 0.1771], ["C", 0.5, 0.5, 0.1771], ["C", 0.6667, 0.8333, 0.1771], ["C", 0.5, 1.0, 0.1771], ["C", 0.6667, 0.3333, 0.1771], ["C", 0.8333, 0.6667, 0.1771], ["C", 0.8333, 0.1667, 0.1771], ["Si", 1.0, 0.5, 0.2182], ["Si", 0.1667, 0.8333, 0.2182], ["Si", 0.0, 0.0, 0.2182], ["Si", 0.1667, 0.3333, 0.2182], ["Si", 0.3333, 0.6667, 0.2182], ["Si", 0.3333, 0.1667, 0.2182], ["Si", 0.5, 0.5, 0.2182], ["Si", 0.6667, 0.8333, 0.2182], ["Si", 0.5, 1.0, 0.2182], ["Si", 0.6667, 0.3333, 0.2182], ["Si", 0.8333, 0.6667, 0.2182], ["Si", 0.8333, 0.1667, 0.2182], ["C", 0.1667, 0.6667, 0.2318], ["C", 0.3333, 0.0, 0.2318], ["C", 0.1667, 0.1667, 0.2318], ["C", 0.3333, 0.5, 0.2318], ["C", 0.5, 0.8333, 0.2318], ["C", 0.5, 0.3333, 0.2318], ["C", 0.6667, 0.6667, 0.2318], ["C", 0.8333, 0.0, 0.2318], ["C", 0.6667, 0.1667, 0.2318], ["C", 0.8333, 0.5, 0.2318], ["C", 0.0, 0.8333, 0.2318], ["C", 0.0, 0.3333, 0.2318], ["H", 0.1667, 0.6667, 0.255], ["H", 0.3333, 0.0, 0.255], ["H", 0.1667, 0.1667, 0.255], ["H", 0.3333, 0.5, 0.255], ["H", 0.5, 0.8333, 0.255], ["H", 0.5, 0.3333, 0.255], ["H", 0.6667, 0.6667, 0.255], ["H", 0.8333, 0.0, 0.255], ["H", 0.6667, 0.1667, 0.255], ["H", 0.8333, 0.5, 0.255], ["H", 0.0, 0.8333, 0.255], ["H", 0.0, 0.3333, 0.255], ["O", 0.1648, 0.8435, 0.6298], ["Hf", 0.5368, 0.2223, 0.6619], ["O", 0.708, 0.1455, 0.806], ["O", 0.1704, 0.6348, 0.912], ["O", 0.2652, 0.4177, 0.7381], ["O", 0.5799, 0.5213, 0.7537], ["O", 0.8883, 0.0451, 0.7934], ["O", 0.0006, 0.5225, 0.6285], ["O", 0.0119, 0.8548, 0.6823], ["O", 0.3149, 0.0291, 0.8854], ["O", 0.6775, 0.1869, 0.6885], ["O", 0.0712, 0.7955, 0.9015], ["O", 0.0679, 0.1679, 0.84], ["Hf", 0.0041, 0.147, 0.9377], ["O", 0.6548, 0.5965, 0.8466], ["Hf", 0.1746, 0.0705, 0.8644], ["O", 0.675, 0.8836, 0.8628], ["O", 0.1695, 0.8914, 0.7656], ["Hf", 0.7028, 0.2936, 0.7783], ["O", 0.0069, 0.3474, 0.6798], ["O", 0.157, 0.3233, 0.9635], ["Sm", 0.4525, 0.1384, 0.9298], ["O", 0.4931, 0.2414, 0.7765], ["O", 0.49, 0.0062, 0.6296], ["Hf", 0.6024, 0.9941, 0.7096], ["Hf", 0.2506, 0.3744, 0.8313], ["Hf", 0.9747, 0.1865, 0.6555], ["O", 0.3325, 0.1635, 0.9635], ["O", 0.8423, 0.6755, 0.6286], ["O", 0.015, 0.3318, 0.9152], ["O", 0.6727, 0.6825, 0.6891], ["Hf", 0.9182, 0.2124, 0.819], ["Hf", 0.9684, 0.5225, 0.8231], ["O", 0.848, 0.1906, 0.8609], ["Hf", 0.018, 0.9589, 0.7859], ["O", 0.3523, 0.8221, 0.8454], ["O", 0.7502, 0.3912, 0.7387], ["Sm", 0.0913, 0.7584, 0.7225], ["O", 0.8277, 0.1642, 0.6275], ["Hf", 0.8361, 0.8689, 0.7106], ["O", 0.6212, 0.1055, 0.7488], ["Hf", 0.6646, 0.6016, 0.8044], ["O", 0.832, 0.1459, 0.9628], ["Hf", 0.216, 0.5027, 0.9354], ["O", 0.7692, 0.4793, 0.8022], ["O", 0.5417, 0.3636, 0.6892], ["O", 0.5762, 0.749, 0.8033], ["Hf", 0.4885, 0.4781, 0.8832], ["O", 0.5266, 0.3479, 0.9089], ["Hf", 0.8887, 0.3647, 0.7096], ["O", 0.0669, 0.7191, 0.8391], ["Hf", 0.6331, 0.9744, 0.9363], ["O", 0.5028, 0.523, 0.6296], ["O", 0.347, 0.0287, 0.6736], ["Hf", 0.2737, 0.8219, 0.8879], ["O", 0.6802, 0.889, 0.7339], ["O", 0.8614, 0.7712, 0.793], ["O", 0.4412, 0.4462, 0.8061], ["O", 0.6533, 0.8412, 0.9637], ["Hf", 0.1652, 0.0232, 0.6578], ["O", 0.3316, 0.653, 0.9645], ["O", 0.9779, 0.2712, 0.7374], ["O", 0.9947, 0.0037, 0.7409], ["Hf", 0.2315, 0.8349, 0.8092], ["Hf", 0.8761, 0.0241, 0.8746], ["O", 0.6748, 0.8346, 0.6281], ["Hf", 0.343, 0.8418, 0.6576], ["O", 0.083, 0.1151, 0.8987], ["O", 0.0036, 0.0049, 0.9646], ["O", 0.1435, 0.318, 0.629], ["O", 0.3583, 0.6913, 0.6306], ["Hf", 0.5538, 0.6892, 0.6554], ["O", 0.1788, 0.3223, 0.7884], ["O", 0.4509, 0.8886, 0.9104], ["Sm", 0.8667, 0.672, 0.8752], ["O", 0.4997, 0.8269, 0.6793], ["Hf", 0.6861, 0.5188, 0.7165], ["O", 0.8338, 0.0265, 0.6866], ["O", 0.139, 0.1647, 0.6824], ["O", 0.5098, 0.0147, 0.9644], ["O", 0.3537, 0.491, 0.9098], ["Sm", 0.6546, 0.9529, 0.7789], ["Hf", 0.9725, 0.6481, 0.6556], ["O", 0.6738, 0.1705, 0.9136], ["O", 0.8474, 0.6595, 0.9629], ["O", 0.1788, 0.9971, 0.8171], ["Hf", 0.1172, 0.4559, 0.7634], ["O", 0.3391, 0.1718, 0.6301], ["Hf", 0.8468, 0.33, 0.8958], ["O", 0.0143, 0.019, 0.6293], ["O", 0.8654, 0.7094, 0.7294], ["O", 0.8562, 0.4554, 0.8597], ["O", 0.3796, 0.5592, 0.8543], ["O", 0.9578, 0.9023, 0.8599], ["Hf", 0.0285, 0.6751, 0.9384], ["O", 0.1664, 0.8296, 0.9645], ["O", 0.8163, 0.0077, 0.9153], ["O", 0.9297, 0.3665, 0.7876], ["Hf", 0.6643, 0.5027, 0.9387], ["O", 0.6589, 0.3323, 0.6289], ["O", 0.057, 0.5436, 0.7316], ["Hf", 0.5043, 0.7595, 0.8422], ["O", 0.5193, 0.508, 0.9644], ["O", 0.1545, 0.6334, 0.7908], ["Hf", 0.3864, 0.3622, 0.7663], ["O", 0.3885, 0.9276, 0.7215], ["O", 0.1617, 0.7157, 0.6791], ["Hf", 0.1222, 0.2067, 0.7239], ["O", 0.0263, 0.5119, 0.9634], ["O", 0.2798, 0.172, 0.7425], ["O", 0.8549, 0.5192, 0.6883], ["O", 0.8485, 0.5103, 0.915], ["O", 0.0823, 0.4211, 0.8334], ["O", 0.4209, 0.932, 0.7874], ["Hf", 0.3869, 0.0422, 0.7555], ["O", 0.6543, 0.3339, 0.9629], ["O", 0.6759, 0.6278, 0.9035], ["O", 0.3354, 0.2877, 0.8588]]}, "structure_after_r2scan": {"lattice_angstrom": [[9.228, 5.328, 0.0], [-9.228, 5.328, 0.0], [0.0, 0.0, 46.164]], "sites_fractional": [["Si", 0.0, 0.5016, 0.5936], ["Si", 0.1667, 0.8358, 0.5925], ["Si", 0.0039, 0.0041, 0.5936], ["Si", 0.1666, 0.335, 0.5938], ["Si", 0.3375, 0.6681, 0.5931], ["Si", 0.3364, 0.1693, 0.5943], ["Si", 0.5009, 0.5021, 0.5939], ["Si", 0.6703, 0.8354, 0.5931], ["Si", 0.5013, 0.0024, 0.5938], ["Si", 0.6689, 0.3354, 0.5935], ["Si", 0.8329, 0.6678, 0.5933], ["Si", 0.8338, 0.1686, 0.5935], ["C", 0.1695, 0.6691, 0.5806], ["C", 0.3341, 0.0019, 0.5801], ["C", 0.1701, 0.1693, 0.5803], ["C", 0.3338, 0.5008, 0.5802], ["C", 0.5029, 0.8361, 0.5802], ["C", 0.5013, 0.3355, 0.5807], ["C", 0.6674, 0.6678, 0.5798], ["C", 0.8363, 0.0021, 0.5804], ["C", 0.6674, 0.1678, 0.5802], ["C", 0.8341, 0.5016, 0.5798], ["C", 0.0006, 0.8358, 0.5802], ["C", 0.0004, 0.3355, 0.58], ["Si", 0.1673, 0.6669, 0.5392], ["Si", 0.3334, 0.0004, 0.5391], ["Si", 0.1675, 0.1671, 0.5393], ["Si", 0.3332, 0.4999, 0.5392], ["Si", 0.5006, 0.8339, 0.5391], ["Si", 0.4999, 0.3337, 0.5394], ["Si", 0.6666, 0.6665, 0.5391], ["Si", 0.834, 0.0003, 0.5392], ["Si", 0.6668, 0.1667, 0.5392], ["Si", 0.8331, 0.4998, 0.5391], ["Si", 1.0, 0.8339, 0.5391], ["Si", 0.9998, 0.3337, 0.5393], ["C", 0.1667, 0.5, 0.5256], ["C", 0.3333, 0.8333, 0.5256], ["C", 0.1667, 1.0, 0.5256], ["C", 0.3333, 0.3333, 0.5256], ["C", 0.5, 0.6667, 0.5256], ["C", 0.5, 0.1667, 0.5256], ["C", 0.6667, 0.5, 0.5256], ["C", 0.8333, 0.8333, 0.5256], ["C", 0.6667, 1.0, 0.5256], ["C", 0.8333, 0.3333, 0.5256], ["C", 0.0, 0.6667, 0.5256], ["C", 0.0, 0.1667, 0.5256], ["Si", 0.1667, 0.5, 0.4845], ["Si", 0.3333, 0.8333, 0.4845], ["Si", 0.1667, 1.0, 0.4845], ["Si", 0.3333, 0.3333, 0.4845], ["Si", 0.5, 0.6667, 0.4845], ["Si", 0.5, 0.1667, 0.4845], ["Si", 0.6667, 0.5, 0.4845], ["Si", 0.8333, 0.8333, 0.4845], ["Si", 0.6667, 1.0, 0.4845], ["Si", 0.8333, 0.3333, 0.4845], ["Si", 0.0, 0.6667, 0.4845], ["Si", 0.0, 0.1667, 0.4845], ["C", 0.1667, 0.6667, 0.4709], ["C", 0.3333, 0.0, 0.4709], ["C", 0.1667, 0.1667, 0.4709], ["C", 0.3333, 0.5, 0.4709], ["C", 0.5, 0.8333, 0.4709], ["C", 0.5, 0.3333, 0.4709], ["C", 0.6667, 0.6667, 0.4709], ["C", 0.8333, 0.0, 0.4709], ["C", 0.6667, 0.1667, 0.4709], ["C", 0.8333, 0.5, 0.4709], ["C", 0.0, 0.8333, 0.4709], ["C", 0.0, 0.3333, 0.4709], ["Si", 0.1667, 0.6667, 0.43], ["Si", 0.3333, 0.0, 0.43], ["Si", 0.1667, 0.1667, 0.43], ["Si", 0.3333, 0.5, 0.43], ["Si", 0.5, 0.8333, 0.43], ["Si", 0.5, 0.3333, 0.43], ["Si", 0.6667, 0.6667, 0.43], ["Si", 0.8333, 0.0, 0.43], ["Si", 0.6667, 0.1667, 0.43], ["Si", 0.8333, 0.5, 0.43], ["Si", 0.0, 0.8333, 0.43], ["Si", 0.0, 0.3333, 0.43], ["C", 1.0, 0.5, 0.4165], ["C", 0.1667, 0.8333, 0.4165], ["C", 0.0, 0.0, 0.4165], ["C", 0.1667, 0.3333, 0.4165], ["C", 0.3333, 0.6667, 0.4165], ["C", 0.3333, 0.1667, 0.4165], ["C", 0.5, 0.5, 0.4165], ["C", 0.6667, 0.8333, 0.4165], ["C", 0.5, 1.0, 0.4165], ["C", 0.6667, 0.3333, 0.4165], ["C", 0.8333, 0.6667, 0.4165], ["C", 0.8333, 0.1667, 0.4165], ["Si", 1.0, 0.5, 0.3755], ["Si", 0.1667, 0.8333, 0.3755], ["Si", 0.0, 0.0, 0.3755], ["Si", 0.1667, 0.3333, 0.3755], ["Si", 0.3333, 0.6667, 0.3755], ["Si", 0.3333, 0.1667, 0.3755], ["Si", 0.5, 0.5, 0.3755], ["Si", 0.6667, 0.8333, 0.3755], ["Si", 0.5, 1.0, 0.3755], ["Si", 0.6667, 0.3333, 0.3755], ["Si", 0.8333, 0.6667, 0.3755], ["Si", 0.8333, 0.1667, 0.3755], ["C", 0.1667, 0.6667, 0.3618], ["C", 0.3333, 0.0, 0.3618], ["C", 0.1667, 0.1667, 0.3618], ["C", 0.3333, 0.5, 0.3618], ["C", 0.5, 0.8333, 0.3618], ["C", 0.5, 0.3333, 0.3618], ["C", 0.6667, 0.6667, 0.3618], ["C", 0.8333, 0.0, 0.3618], ["C", 0.6667, 0.1667, 0.3618], ["C", 0.8333, 0.5, 0.3618], ["C", 0.0, 0.8333, 0.3618], ["C", 0.0, 0.3333, 0.3618], ["H", 0.1667, 0.6667, 0.3386], ["H", 0.3333, 0.0, 0.3386], ["H", 0.1667, 0.1667, 0.3386], ["H", 0.3333, 0.5, 0.3386], ["H", 0.5, 0.8333, 0.3386], ["H", 0.5, 0.3333, 0.3386], ["H", 0.6667, 0.6667, 0.3386], ["H", 0.8333, 0.0, 0.3386], ["H", 0.6667, 0.1667, 0.3386], ["H", 0.8333, 0.5, 0.3386], ["H", 0.0, 0.8333, 0.3386], ["H", 0.0, 0.3333, 0.3386], ["Si", 0.0017, 0.4986, 0.9999], ["Si", 0.167, 0.8324, 0.0002], ["Si", 0.9979, 0.997, 0.0005], ["Si", 0.1634, 0.3279, 0.0004], ["Si", 0.3313, 0.6633, 0.0], ["Si", 0.3303, 0.1653, 0.9995], ["Si", 0.499, 0.4976, 0.0003], ["Si", 0.6623, 0.8314, 0.9996], ["Si", 0.4975, 0.9992, 0.001], ["Si", 0.6616, 0.3298, 0.9993], ["Si", 0.833, 0.6647, 0.0], ["Si", 0.8293, 0.1603, 0.9993], ["C", 0.1661, 0.6653, 0.0139], ["C", 0.3315, 0.999, 0.0136], ["C", 0.1641, 0.1639, 0.0139], ["C", 0.331, 0.496, 0.0133], ["C", 0.4966, 0.8312, 0.0137], ["C", 0.4977, 0.3311, 0.0139], ["C", 0.6667, 0.6663, 0.013], ["C", 0.8306, 0.9963, 0.0137], ["C", 0.6661, 0.1657, 0.0132], ["C", 0.8323, 0.497, 0.0127], ["C", 0.9989, 0.8309, 0.0133], ["C", 0.9968, 0.3296, 0.0128], ["Si", 0.1667, 0.6666, 0.0545], ["Si", 0.3329, 0.9997, 0.0544], ["Si", 0.1664, 0.1665, 0.0545], ["Si", 0.3327, 0.4989, 0.0544], ["Si", 0.4991, 0.8328, 0.0544], ["Si", 0.4994, 0.3327, 0.0544], ["Si", 0.6671, 0.667, 0.0542], ["Si", 0.8326, 0.9992, 0.0544], ["Si", 0.6669, 0.1668, 0.0543], ["Si", 0.833, 0.4993, 0.0541], ["Si", 0.9995, 0.8328, 0.0544], ["Si", 0.9991, 0.3324, 0.0542], ["C", 0.1667, 0.5, 0.0681], ["C", 0.3333, 0.8333, 0.0681], ["C", 0.1667, 1.0, 0.0681], ["C", 0.3333, 0.3333, 0.0681], ["C", 0.5, 0.6667, 0.0681], ["C", 0.5, 0.1667, 0.0681], ["C", 0.6667, 0.5, 0.0681], ["C", 0.8333, 0.8333, 0.0681], ["C", 0.6667, 1.0, 0.0681], ["C", 0.8333, 0.3333, 0.0681], ["C", 0.0, 0.6667, 0.0681], ["C", 0.0, 0.1667, 0.0681], ["Si", 0.1667, 0.5, 0.1091], ["Si", 0.3333, 0.8333, 0.1091], ["Si", 0.1667, 1.0, 0.1091], ["Si", 0.3333, 0.3333, 0.1091], ["Si", 0.5, 0.6667, 0.1091], ["Si", 0.5, 0.1667, 0.1091], ["Si", 0.6667, 0.5, 0.1091], ["Si", 0.8333, 0.8333, 0.1091], ["Si", 0.6667, 1.0, 0.1091], ["Si", 0.8333, 0.3333, 0.1091], ["Si", 0.0, 0.6667, 0.1091], ["Si", 0.0, 0.1667, 0.1091], ["C", 0.1667, 0.6667, 0.1227], ["C", 0.3333, 0.0, 0.1227], ["C", 0.1667, 0.1667, 0.1227], ["C", 0.3333, 0.5, 0.1227], ["C", 0.5, 0.8333, 0.1227], ["C", 0.5, 0.3333, 0.1227], ["C", 0.6667, 0.6667, 0.1227], ["C", 0.8333, 0.0, 0.1227], ["C", 0.6667, 0.1667, 0.1227], ["C", 0.8333, 0.5, 0.1227], ["C", 0.0, 0.8333, 0.1227], ["C", 0.0, 0.3333, 0.1227], ["Si", 0.1667, 0.6667, 0.1636], ["Si", 0.3333, 0.0, 0.1636], ["Si", 0.1667, 0.1667, 0.1636], ["Si", 0.3333, 0.5, 0.1636], ["Si", 0.5, 0.8333, 0.1636], ["Si", 0.5, 0.3333, 0.1636], ["Si", 0.6667, 0.6667, 0.1636], ["Si", 0.8333, 0.0, 0.1636], ["Si", 0.6667, 0.1667, 0.1636], ["Si", 0.8333, 0.5, 0.1636], ["Si", 0.0, 0.8333, 0.1636], ["Si", 0.0, 0.3333, 0.1636], ["C", 1.0, 0.5, 0.1771], ["C", 0.1667, 0.8333, 0.1771], ["C", 0.0, 0.0, 0.1771], ["C", 0.1667, 0.3333, 0.1771], ["C", 0.3333, 0.6667, 0.1771], ["C", 0.3333, 0.1667, 0.1771], ["C", 0.5, 0.5, 0.1771], ["C", 0.6667, 0.8333, 0.1771], ["C", 0.5, 1.0, 0.1771], ["C", 0.6667, 0.3333, 0.1771], ["C", 0.8333, 0.6667, 0.1771], ["C", 0.8333, 0.1667, 0.1771], ["Si", 1.0, 0.5, 0.2182], ["Si", 0.1667, 0.8333, 0.2182], ["Si", 0.0, 0.0, 0.2182], ["Si", 0.1667, 0.3333, 0.2182], ["Si", 0.3333, 0.6667, 0.2182], ["Si", 0.3333, 0.1667, 0.2182], ["Si", 0.5, 0.5, 0.2182], ["Si", 0.6667, 0.8333, 0.2182], ["Si", 0.5, 1.0, 0.2182], ["Si", 0.6667, 0.3333, 0.2182], ["Si", 0.8333, 0.6667, 0.2182], ["Si", 0.8333, 0.1667, 0.2182], ["C", 0.1667, 0.6667, 0.2318], ["C", 0.3333, 0.0, 0.2318], ["C", 0.1667, 0.1667, 0.2318], ["C", 0.3333, 0.5, 0.2318], ["C", 0.5, 0.8333, 0.2318], ["C", 0.5, 0.3333, 0.2318], ["C", 0.6667, 0.6667, 0.2318], ["C", 0.8333, 0.0, 0.2318], ["C", 0.6667, 0.1667, 0.2318], ["C", 0.8333, 0.5, 0.2318], ["C", 0.0, 0.8333, 0.2318], ["C", 0.0, 0.3333, 0.2318], ["H", 0.1667, 0.6667, 0.255], ["H", 0.3333, 0.0, 0.255], ["H", 0.1667, 0.1667, 0.255], ["H", 0.3333, 0.5, 0.255], ["H", 0.5, 0.8333, 0.255], ["H", 0.5, 0.3333, 0.255], ["H", 0.6667, 0.6667, 0.255], ["H", 0.8333, 0.0, 0.255], ["H", 0.6667, 0.1667, 0.255], ["H", 0.8333, 0.5, 0.255], ["H", 0.0, 0.8333, 0.255], ["H", 0.0, 0.3333, 0.255], ["O", 0.1619, 0.8363, 0.6293], ["Hf", 0.53, 0.2093, 0.6592], ["O", 0.6828, 0.135, 0.8057], ["O", 0.1581, 0.629, 0.9126], ["O", 0.2212, 0.3879, 0.7376], ["O", 0.5431, 0.4948, 0.7498], ["O", 0.8618, 0.0285, 0.7965], ["O", 0.9993, 0.5146, 0.6289], ["O", 0.0117, 0.8394, 0.6814], ["O", 0.2949, 0.0185, 0.8846], ["O", 0.6632, 0.1672, 0.6888], ["O", 0.0576, 0.7898, 0.9027], ["O", 0.0469, 0.1613, 0.8412], ["Hf", 0.9929, 0.1405, 0.9382], ["O", 0.6279, 0.5792, 0.8467], ["Hf", 0.1571, 0.0634, 0.8639], ["O", 0.6525, 0.8671, 0.865], ["O", 0.136, 0.8718, 0.7686], ["Hf", 0.6729, 0.2801, 0.7778], ["O", 0.0139, 0.3197, 0.6863], ["O", 0.1472, 0.3182, 0.9639], ["Sm", 0.4307, 0.1206, 0.9295], ["O", 0.463, 0.2302, 0.7781], ["O", 0.4892, 0.0008, 0.6294], ["Hf", 0.5428, 0.9776, 0.7102], ["Hf", 0.2275, 0.3667, 0.8319], ["Hf", 0.9964, 0.1895, 0.6542], ["O", 0.3249, 0.163, 0.9647], ["O", 0.8391, 0.6712, 0.6286], ["O", 0.0003, 0.3249, 0.9158], ["O", 0.6508, 0.6704, 0.6889], ["Hf", 0.8937, 0.2011, 0.8199], ["Hf", 0.9403, 0.5078, 0.8227], ["O", 0.8241, 0.1762, 0.8616], ["Hf", 0.9899, 0.9423, 0.7869], ["O", 0.3276, 0.8065, 0.8462], ["O", 0.7315, 0.377, 0.738], ["Sm", 0.0754, 0.7424, 0.7224], ["O", 0.8388, 0.1652, 0.6289], ["Hf", 0.8077, 0.8535, 0.7117], ["O", 0.5767, 0.0925, 0.7488], ["Hf", 0.6331, 0.583, 0.8051], ["O", 0.824, 0.1407, 0.9634], ["Hf", 0.2021, 0.4974, 0.9365], ["O", 0.7379, 0.4632, 0.8024], ["O", 0.5337, 0.3475, 0.6872], ["O", 0.5496, 0.7353, 0.8043], ["Hf", 0.4694, 0.4668, 0.8841], ["O", 0.513, 0.3396, 0.9092], ["Hf", 0.8675, 0.3445, 0.7087], ["O", 0.0386, 0.7037, 0.839], ["Hf", 0.6216, 0.9653, 0.9371], ["O", 0.5006, 0.5157, 0.6293], ["O", 0.3507, 0.0121, 0.6747], ["Hf", 0.257, 0.8136, 0.8883], ["O", 0.6508, 0.89, 0.7298], ["O", 0.8293, 0.7556, 0.7936], ["O", 0.4115, 0.4356, 0.8044], ["O", 0.6475, 0.8373, 0.9645], ["Hf", 0.1659, 0.0134, 0.6592], ["O", 0.3243, 0.6476, 0.9648], ["O", 0.9317, 0.2437, 0.7398], ["O", 0.9598, 0.9846, 0.7431], ["Hf", 0.2035, 0.817, 0.8098], ["Hf", 0.8573, 0.0131, 0.8754], ["O", 0.6703, 0.8293, 0.6289], ["Hf", 0.329, 0.824, 0.6548], ["O", 0.0671, 0.1064, 0.8988], ["O", 0.9984, 0.0031, 0.9651], ["O", 0.1561, 0.3268, 0.6289], ["O", 0.3547, 0.6787, 0.6295], ["Hf", 0.5389, 0.6795, 0.6541], ["O", 0.1471, 0.3076, 0.7898], ["O", 0.4328, 0.8853, 0.9115], ["Sm", 0.8478, 0.6605, 0.8755], ["O", 0.4825, 0.8171, 0.6792], ["Hf", 0.6657, 0.503, 0.7152], ["O", 0.8931, 0.0356, 0.6896], ["O", 0.1641, 0.1679, 0.6817], ["O", 0.5039, 0.0084, 0.9653], ["O", 0.3371, 0.4795, 0.911], ["Sm", 0.63, 0.94, 0.7781], ["Hf", 0.9652, 0.6393, 0.6555], ["O", 0.6651, 0.1631, 0.915], ["O", 0.8376, 0.6538, 0.9633], ["O", 0.1549, 0.9837, 0.8183], ["Hf", 0.0829, 0.4318, 0.7636], ["O", 0.3413, 0.1628, 0.6305], ["Hf", 0.8323, 0.3214, 0.8964], ["O", 0.02, 0.0188, 0.63], ["O", 0.8398, 0.696, 0.729], ["O", 0.8336, 0.4391, 0.8595], ["O", 0.3593, 0.5507, 0.8551], ["O", 0.9393, 0.8945, 0.8602], ["Hf", 0.0168, 0.6704, 0.9393], ["O", 0.1598, 0.8252, 0.9646], ["O", 0.8043, 0.9957, 0.9163], ["O", 0.8999, 0.3531, 0.7885], ["Hf", 0.6515, 0.4929, 0.9393], ["O", 0.6637, 0.3295, 0.6289], ["O", 0.0323, 0.5205, 0.7311], ["Hf", 0.4832, 0.7505, 0.8431], ["O", 0.5124, 0.5038, 0.9652], ["O", 0.1277, 0.6164, 0.7906], ["Hf", 0.35, 0.3434, 0.7647], ["O", 0.3377, 0.8996, 0.7256], ["O", 0.1562, 0.6976, 0.678], ["Hf", 0.0739, 0.1817, 0.7204], ["O", 0.0202, 0.5093, 0.964], ["O", 0.2414, 0.1477, 0.7437], ["O", 0.8462, 0.507, 0.6877], ["O", 0.8368, 0.5024, 0.9155], ["O", 0.0574, 0.4106, 0.8343], ["O", 0.3948, 0.9221, 0.7895], ["Hf", 0.3494, 0.0302, 0.7583], ["O", 0.6496, 0.3316, 0.9638], ["O", 0.6549, 0.6178, 0.9045], ["O", 0.3161, 0.2799, 0.8587]]}, "definitions": "The barrier for holes is the channel's valence edge less the insulator's, and that for electrons is the insulator's conduction edge less the channel's. By our own rule, the glass's valence edge passes over one filled level for every 20 anions, which in oxides usually puts it 0.2 to 0.7 eV under the highest, and with nitrogen can put it further. Its conduction edge passes over up to as many empty levels that are spread over fewer than ten atoms.", "run_times": ["r²SCAN and HSE06 on the channel's crystal in our DFT code (8 atoms): 8 s on 16 vCPUs (Intel Xeon).", "melt, quench and vibrations of the glass with PET-MAD, 6 runs (106 atoms): 2,158 to 2,263 s each on 4 vCPUs (AMD EPYC).", "r²SCAN relaxation of the glass in our DFT code, 6 runs (106 atoms): 263 to 581 s each on 16 vCPUs (Intel Xeon).", "levels of the glass in our DFT code, once with HSE06 and twice with dielectric-dependent PBE0, 6 runs (106 atoms): 691 to 991 s each on 16 vCPUs (Intel Xeon).", "melt and quench of the insulator on the channel with PET-MAD, 10 runs (286 atoms): 1,383 to 1,623 s each on 16 vCPUs (AMD EPYC).", "r²SCAN relaxation of the stack in our DFT code, 10 runs (382 atoms): 334 to 851 s each on 16 vCPUs (Intel Xeon)."]}